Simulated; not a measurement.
{"formula": "CuAg2In2", "space_group": "C2/c", "property": "relaxed structure and formation energy", "method": {"name": "r²SCAN", "program": "dft", "known_error": "On alloys and other crystals with few anions or none in our tests, it missed measured formation enthalpies by 0.05 eV per atom and volumes by 1.5% on average. Its competing phases and elements may have used any of our builds. Put on one zero, their energies agreed within 0.13 meV per atom in nine of ten, but about one magnetic run in fifty ended in another state."}, "notes": ["A learned potential took the relaxation's first steps, and DFT finished it. No distortion of lower symmetry was looked for, except any that an order of spins or orbitals brings, so the crystal may be unstable against one.", "The hull is built from a list of measured and predicted phases of these elements, in the same method. Most of those were relaxed by a learned potential and then loosely by DFT, which in a few left the potential's cell as it was.", "In our tests the cohesive energies of 22 transition metals missed by 0.4 eV per atom on average, and a compound carries its elements' errors in proportion.", "The states at the Fermi level are averaged over about 0.1 eV.", "The formation energy is relative to fcc Cu, fcc Ag and tetragonal In.", "Our list of phases has no other structure of this formula, so none was compared."], "values": {"formation_energy_eV_per_atom": 0.02, "energy_above_hull_meV_per_atom": 81, "cohesive_energy_eV_per_atom": 2.87, "band_gap_eV": 0.0, "states_at_fermi_level_per_eV_per_atom": 0.22, "unenhanced_sommerfeld_coefficient_mJ_per_K2_per_mol_of_atoms": 0.52, "density_g_per_cm3": 9.04, "volume_Å3_per_atom": 18.69, "magnetic_order": "none", "dimensions_of_bonding": 3, "is_polar": false, "nearest_neighbours_Å": {"Cu–Cu": 2.66, "Cu–Ag": 2.68, "Cu–In": 2.76}, "neighbours": {"Cu": "2 Cu at 2.66 Å, 4 Ag (2 at 2.68 and 2 at 2.74 Å) and 4 In (2 at 2.76 and 2 at 2.77 Å)", "Ag": "2 Cu at 2.68 and 2.74 Å, 3 Ag (1 at 2.77 and 2 at 3.01 Å) and 6 In at 2.85 to 3.44 Å", "In": "2 Cu at 2.76 and 2.77 Å, 6 Ag at 2.85 to 3.44 Å and 3 In (2 at 3.07 and 1 at 3.14 Å)"}, "lowest_mixture_of_other_formulas": [{"formula": "Ag3In", "space_group": "Pmmn", "share_of_atoms": 0.533, "formation_energy_eV_per_atom": -0.054, "structure_is_by_analogy": true}, {"formula": "CuIn", "space_group": "P6/mmm", "share_of_atoms": 0.267, "formation_energy_eV_per_atom": -0.061, "structure_is_from": "Alexandria"}, {"formula": "CuIn2", "space_group": "Fm-3m", "share_of_atoms": 0.2, "formation_energy_eV_per_atom": -0.078, "structure_is_by_analogy": true}], "energy_above_that_mixture_meV_per_atom": 81}, "structure": {"cell": {"a": 13.007, "b": 5.549, "c": 5.312, "beta": 102.8}, "sites": [["Cu", "4e", 0, 0.0028, 0.25], ["Ag", "8f", 0.1776, 0.1278, 0.1081], ["In", "8f", 0.1079, 0.3611, 0.5595]], "relaxed_in": "r²SCAN", "before_relaxation": {"source": "a calculated one from the Alexandria database", "space_group": "C2/c", "cell": {"a": 13.253, "b": 5.799, "c": 5.267, "beta": 103.39}, "sites": [["Cu", "4e", 0, 0.0054, 0.25], ["Ag", "8f", 0.1771, 0.1305, 0.1073], ["In", "8f", 0.1076, 0.3548, 0.5631]]}}, "notes_on_the_results": {"notes": ["No lower state came from starting with parallel spins.", "Its electrons could fill whole bands, but these overlap the next by at least 1.76 eV."]}, "run_times": {"relaxation_and_ground_state": ["The learned potential PET-MAD, first guess at the structure, which DFT may not use (10 atoms): 12 s on 4 vCPUs (AMD EPYC).", "r²SCAN single point, 2 runs (10 atoms): 15 s (60 k-points, spin-polarised) and 16 s (192 k-points, light settings) on 4 vCPUs (AMD EPYC).", "r²SCAN single point, 3 runs (10 atoms): from 9 s to 15 s (both of those: 192 k-points, spin-polarised, light settings) on 16 vCPUs (AMD EPYC), summing to 37 s.", "r²SCAN relaxation, 2 runs (10 atoms, 5 steps): 13 s (224 k-points) and 24 s (540 k-points) on 16 vCPUs (AMD EPYC).", "r²SCAN single point with band energies (10 atoms, 240 k-points, bands at 362 k-points): 17 s on 16 vCPUs (AMD EPYC).", "Together these used 27 vCPU-minutes."]}}